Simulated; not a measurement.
{"property": "core-level binding energies and their shifts (XPS)", "surface": "bare monoclinic HfO₂(001)", "species": "SF6 (sulfur hexafluoride), adsorbed whole. 1 of its F is bonded to 1 Hf of the surface.", "structure_from": "r²SCAN+rVV10 in our DFT code relaxed it, after a search with a learned potential. It's the lowest structure found in which the adsorbate stays whole, and its reactions, which may lead lower, weren't searched for. In that functional it lies at -0.45 eV from the clean slab and the free adsorbate.", "series": ["Core levels after adsorption of fluorinating gases on bare monoclinic HfO₂(001), changing the gas", "Core levels after adsorption of the compounds MF6 on bare monoclinic HfO₂(001), changing the central atom M", "Core levels after adsorption of SF6 on monoclinic HfO₂(001), changing how the surface is ended"], "slab": "The slab was cut from the bulk crystal, with 4 trilayers, of which the lowest is held. Its back is bare and relaxed. Here its cell has 64 O, 32 Hf, S and 6 F in all, on 1.06 nm², which makes 0.95 of the added species per nm². The clean face is metastable, as a rearranged form of a slab of 96 atoms lies about 0.4 eV lower in r²SCAN+rVV10.", "definition": "A binding energy is the energy that takes one electron out of that atom's core shell, with the other electrons relaxed and the nuclei held, as in the main line of an X-ray photoelectron spectrum (XPS). It counts from the clean face's vacuum level, with the substrate's own lines held where they are on the clean face, as spectra are aligned in practice. A measured spectrum counts from the sample's Fermi level, and so lies several eV lower, so it's the distances between the lines here, the substrate's included, that compare with one. A shift is this line less the other, so that a positive one is a higher binding energy. Its initial-state part is the change in the depth of the shell's Kohn–Sham level without a hole, and its final-state part is the rest, which is negative where the hole is better screened. Satellites, multiplets and vibrations are left out.", "method": "Plane-wave PAW DFT in VASP 6.6.1, in r²SCAN, HSE06 and PBEsol, all on that one structure, with a cutoff of 450 eV, real-space projectors, Gaussian smearing of 0.05 eV, the Γ point, and the Coulomb kernel cut off across the vacuum. The PAW files are O, Hf_sv_GW, S_GW and F. Each energy is the difference of two self-consistent total energies, with and without the hole (ΔSCF). The hole is spherical and has no spin, and the rest of the core is frozen. The runs have no spin. The electron leaves the slab. Our own classical correction turns the thin slab, with a hole in every cell, into a thick solid with one hole. It treats the hole as a charge in a layered dielectric (after Komsa and Pasquarello, Phys. Rev. Lett. 110, 095505, 2013), whose permittivity is the slab's own answer to a field in r²SCAN. With a hole the bands' fillings are held, with few or no empty bands, so VASP's warnings of too few bands and of their order are expected. The energy is minimised until a step gains under 3 meV, or for at most 16 steps (twice, if those still gain over 30), in PBEsol from the ground state's orbitals, and then in each other functional from the last one's. That aims at the state which grows out of the ground state, though where the hole pulls an empty level down, electrons can drift into it. Charges are Bader's, from critic2, and count the hole's own. They're only a rough guide to a shift, since a hole makes its atom's basin swell, and the border between two atoms of one element moves easily. So a species' gain of Bader electrons overstates what the hole draws from the slab, most of all where its atom is bonded to the surface. A bond here is a distance within about 0.4 Å of the sum of two covalent radii.", "scale": "The calculation gives only differences, so each functional is made to match one measured line of each element, which no shift depends on: F 1s at 694.31 eV in HF gas (as given by Beach, 1985); S 2p3/2 at 170.2 eV in H2S gas (as given by Jolly, 1980); Hf 4f7/2 at 14.2 eV from the Fermi level in hafnium (as given by the X-Ray Data Booklet), with HSE06 made to match r²SCAN on HfCl4 gas instead; O 1s at 539.9 eV in H2O gas (as given by Ozaki et al., 2016). ", "known_errors": "Our lab check was on OH, water and small molecules on oxides, half of them on TiO₂. r²SCAN missed 14 measured shifts between two lines of one element in one sample by 0.30 eV on average, or 11% of their mean size (HSE06 by 0.31 eV and PBEsol by 0.29 eV), and by 1.1 at most, and had the right sign in 14 of the 14 of 0.2 eV or more. It missed 4 distances between lines of unlike elements by 0.34 eV on average, or 0.16% (HSE06 by 0.26 eV and PBEsol by 0.53 eV), and by 0.5 at most. That met our own marks. It had no case like this one, with such a species on this sort of substrate, so these values' errors may be larger. A transition metal's own line in a compound is less sure: r²SCAN missed 6 measured shifts of Ti, Cr, Fe and Co between gases by 0.45 eV on average, or 18% (HSE06 by 0.30 eV). The scale of Hf is set in a metallic crystal, and carries over to other materials less well. On such scales r²SCAN's binding energies of gases were off from measurements by -0.1 to +0.1 eV for Sn, -1.2 to -0.3 eV for Ti, -1.1 to -0.3 eV for Cr, +0.3 to +0.4 eV for Fe and +0.2 to +0.9 eV for Co (at most 0.3%), and no other element was tested. A distance between such a line and another element's has that error too, and shifts between like compounds should be surer. On the molecules by which we chose the PAW files, r²SCAN's shifts differed on average from those of all-electron PySCF, whose whole core relaxes, by 0.03 eV for F (3%; 8 molecules; 0.01 eV in the final-state part alone), 0.29 eV for S (6%; 6 molecules; 0.05 eV in the final-state part alone), 0.04 eV for Hf (2%; 3 molecules; 0.25 eV in the final-state part alone) and 0.03 eV for O (2%; 8 molecules; 0.05 eV in the final-state part alone). In tests on a few insulators and semiconductors, a line moved by 0.03 eV on average and 0.16 at most with the holes twice as far apart, at the same coverage (21 holes, in PBEsol); by 0.03 eV on average and 0.10 at most with a thicker slab (9 holes, in PBEsol); by 0.01 eV on average and 0.08 at most with a finer k-mesh (15 holes, in PBEsol); by 0.03 eV on average and 0.13 at most with a cutoff of 600 eV and exact projectors (9 holes, in r²SCAN). Between our thin slabs of one compound, the distance of the substrate's own lines from each other varies by up to about 0.4 eV (0.7 in SrTiO₃). No shift of a surface species from a free molecule was checked against measurements, and such a one also has the error of the face's vacuum level. The lines are for this coverage, and include the field of the species in the other cells. In three PBEsol tests outside metals, a quarter of the coverage moved a line by 0.14 to 0.37 eV, or 14 to 27% of the species' change to the vacuum level. A line also depends on its structure: bonds 0.02 Å shorter moved one molecule's Hf 4f by 0.22 eV.", "substrate": {"about": "Its own lines are of a hole on one atom near the clean slab's middle, which is only 5 Å under its outermost atoms, moved by their initial-state shifts to the mean of that element's atoms there.", "binding_energy_eV": {"Hf 4f7/2": {"r²SCAN": 22.11, "HSE06": 22.1, "PBEsol": 21.76}, "O 1s": {"r²SCAN": 536.05, "HSE06": 536.04, "PBEsol": 536.18}}, "standard_deviation_of_those_atoms'_levels_in_r²SCAN_eV": {"Hf": 0.02, "O": 0.19}, "electronic_permittivity_in_the_slab's_middle_in_r²SCAN": 4.2, "change_of_the_vacuum_level_from_the_clean_face's_in_r²SCAN_eV": -0.59}, "lines": [{"line": "F 1s", "atom": "F1", "which_is": "F in SF6, bonded to S, and to Hf of the surface", "atoms_like_it_with_itself": 1, "bond_lengths_ang": {"S": [1.64], "surface Hf": [2.47]}, "height_over_the_clean_face's_outermost_heavy_atom_ang": 1.0, "binding_energy_eV": {"r²SCAN": 694.33, "HSE06": 694.34, "PBEsol": 694.14}, "shifts": [{"from": "free SF6's F bonded to S", "eV": {"r²SCAN": -0.55, "HSE06": -0.55, "PBEsol": -0.65}, "initial-state_part_in_r²SCAN_eV": 1.26, "final-state_part_in_r²SCAN_eV": -1.81}], "in_r²SCAN": {"bader_charge_without_and_with_the_hole_e": [-0.7, -0.01], "species'_gain_of_bader_electrons_with_the_hole": 0.09, "correction_for_the_hole's_images_already_included_eV": 3.36}}, {"line": "S 2p3/2", "atom": "S2", "which_is": "S in SF6, bonded to 6 F", "atoms_like_it_with_itself": 1, "bond_lengths_ang": {"F": [1.56, 1.56, 1.56, 1.56, 1.57, 1.64]}, "height_over_the_clean_face's_outermost_heavy_atom_ang": 2.6, "binding_energy_eV": {"r²SCAN": null, "HSE06": null, "PBEsol": null}}, {"line": "F 1s", "atom": "F3", "which_is": "F in SF6, bonded to S", "atoms_like_it_with_itself": 5, "bond_lengths_ang": {"S": [1.56]}, "height_over_the_clean_face's_outermost_heavy_atom_ang": 2.7, "doubt": "Its energy was slow to settle, probably as electrons drifted into a level that the hole pulls down. So every functional's value may include some or all of that transfer, and a measured line may be split, or lie higher. ", "binding_energy_eV": {"r²SCAN": 694.54, "HSE06": 694.64, "PBEsol": 694.41}, "shifts": [{"from": "free SF6's F bonded to S", "eV": {"r²SCAN": -0.34, "HSE06": -0.25, "PBEsol": -0.39}, "initial-state_part_in_r²SCAN_eV": 1.04, "final-state_part_in_r²SCAN_eV": -1.38}], "in_r²SCAN": {"bader_charge_without_and_with_the_hole_e": [-0.66, 0.05], "species'_gain_of_bader_electrons_with_the_hole": 0.22, "range_of_the_like_atoms'_initial-state_shifts_from_this_one_eV": [-0.06, 0.1], "correction_for_the_hole's_images_already_included_eV": 3.46}}, {"line": "Hf 4f7/2", "atom": "Hf4", "which_is": "surface Hf bonded to 5 O, and to F of the species", "atoms_like_it_with_itself": 1, "bond_lengths_ang": {"O": [1.96, 2.0, 2.06, 2.1, 2.26], "species F": [2.47]}, "height_over_the_clean_face's_outermost_heavy_atom_ang": -0.9, "binding_energy_eV": {"r²SCAN": 22.22, "HSE06": 22.23, "PBEsol": 21.88}, "shifts": [{"from": "the substrate's own line", "eV": {"r²SCAN": 0.11, "HSE06": 0.13, "PBEsol": 0.12}, "initial-state_part_in_r²SCAN_eV": -0.06, "final-state_part_in_r²SCAN_eV": 0.17}], "in_r²SCAN": {"bader_charge_without_and_with_the_hole_e": [2.6, 2.74], "correction_for_the_hole's_images_already_included_eV": 2.9}}], "agreement_of_the_functionals": {"shifts_whose_sign_they_agree_on": 3, "shifts_whose_sign_they_disagree_on": 0, "their_mean_span": "0.09 eV, or 27% of the shifts' mean size"}, "clean_face's_top_atoms'_binding_energies_in_r²SCAN_eV": ["Hf bonded to 5 O, 0.9 Å deep: 22.14", "Hf bonded to 6 O, 1.1 Å deep: 21.97"], "structure": {"about": "In Å, with z along the outward normal. The atoms with lines are numbered, and the rest of the species and the slab's nearest atoms follow.", "cell_ang": [[10.179, 0.0, 0.0], [0.0, 10.368, 0.0], [0.0, 0.0, 25.0]], "atoms": ["F1 0.00 0.00 0.00", "S2 0.11 0.02 1.64", "F3 -0.98 -1.09 1.69", "Hf4 0.97 1.32 -1.84", "F 1.22 -1.08 1.53", "F -0.99 1.12 1.67", "F 0.23 0.03 3.20", "F 1.21 1.13 1.51", "O 2.23 2.60 -2.63", "O -0.24 2.65 -0.97", "O 0.16 -0.22 -2.94", "O 2.56 0.08 -1.26", "O -0.13 2.29 -3.55", "Hf -1.41 -1.32 -2.05", "O -0.28 -2.66 -0.97", "O -2.63 0.03 -1.23", "Hf 1.32 3.44 -4.43", "O 2.92 -0.53 -3.97", "Hf -1.42 3.89 -2.07", "Hf -0.95 0.84 -4.78"]}, "run_times": ["the ground state of a slab in VASP, in PBEsol and then r²SCAN and then HSE06, with its answer to a field (103 atoms): 2,584 s on 16 vCPUs (Intel Xeon).", "a core hole of a slab in VASP, in PBEsol and then r²SCAN and then HSE06, 4 runs (103 atoms): 1,012 to 1,673 s each on 16 vCPUs (AMD EPYC, Intel Xeon)."]}